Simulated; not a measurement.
{"formula": "Ba2CaAg3Sn4", "space_group": "P-4m2", "property": "plasma frequency and Fermi velocity", "method": {"name": "r²SCAN", "program": "The DFT code and BoltzTraP2 26.3.1", "known_error": "In our tests on 28 metals, its plasma frequencies missed the measured ones by 13% in the median and were mostly too high, most of all in the magnets Fe and FeSn, at 1.7 and 2.6 times the measured."}, "notes": ["BoltzTraP2 interpolated the bands from 192 irreducible k-points. The sums over the Fermi surface are at 300 K, without spin–orbit coupling. The plasma frequency is Drude's, unscreened. All electrons are taken to have one mean free path λ, which isn't calculated. Correlations that make electrons heavier are left out."], "structure": {"cell": {"a": 4.783, "c": 12.647}, "sites": [["Ba", "2g", 0, 0.5, 0.2646], ["Ca", "1a", 0, 0, 0], ["Ag", "1b", 0.5, 0.5, 0], ["Ag", "2g", 0, 0.5, 0.6276], ["Sn", "1c", 0.5, 0.5, 0.5], ["Sn", "1d", 0, 0, 0.5], ["Sn", "2g", 0, 0.5, 0.847]], "relaxed_in": "r²SCAN", "starting_structure": "a calculated one from the Alexandria database"}, "values": {"plasma_frequency_eV": 3.25, "rms_fermi_velocity_1e5_m_per_s": 4.26, "resistivity_times_mean_free_path_1e-16_ohm_m2": 22.0, "lowest_plasma_frequency_eV": 1.81, "highest_plasma_frequency_eV": 3.77, "resistivity_times_mean_free_path_along_best_axis_1e-16_ohm_m2": 16.9, "resistivity_times_mean_free_path_along_worst_axis_1e-16_ohm_m2": 56.9}, "ground_state": {"method": "r²SCAN", "program": "dft", "energy_above_hull_meV_per_atom": 110, "magnetic_order": "none"}, "notes_on_the_results": {"notes": ["The plasma frequency is 3.77 eV in the ab plane and 1.81 along c, with a root mean square of 3.25. On their own k-mesh, these sums have 0.65 states per eV and atom at the Fermi level.", "The resistivity times λ is 16.9 × 10⁻¹⁶ Ω m² in the ab plane and 56.9 along c, with a harmonic mean of 22.0."]}, "run_times": {"this_property": ["r²SCAN single point with band energies (10 atoms, 144 k-points, bands at 40 k-points): 50 s on 4 vCPUs (Intel Xeon).", "r²SCAN single point with band energies, 4 runs (10 atoms, 144 k-points): from 12 s (bands at 84 k-points) to 65 s (bands at 320 k-points) on 16 vCPUs, summing to 2.8 min.", "BoltzTraP2, band interpolation and Boltzmann transport, 3 runs (10 atoms, 6 bands): from 4 s (40 irreducible k-points) to 4 s (192 irreducible k-points) on 4 vCPUs (AMD EPYC), summing to 12 s.", "Together these used 49 vCPU-minutes."]}}